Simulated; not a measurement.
{"formula": "Y2RhCu3", "space_group": "Fmmm", "property": "Bader charges", "method": {"name": "r²SCAN, with Bader's analysis of the density", "program": "our DFT code", "known_error": "In our tests on over 100 crystals, our DFT code's and VASP's mean charges of an element differed by 0.01 e in the median, and by about 0.3 e at most, in perchlorates, where our DFT code's match a calculation with all the electrons."}, "notes": ["Sites are numbered by element in the order of the structure's list, and are given only where an element's atoms differ by 0.05 e or more.", "A Bader charge is not an oxidation state: in a salt it's usually smaller, and in an alloy it also counts how the atoms share the space.", "Our own script averages the atoms' charges, and gives any maximum of the density on a bond between two like atoms of a non-metal or metalloid to those atoms.", "Electrons between the atoms, as in an electride, count as an atom's unless the density has a maximum there."], "structure": {"cell": {"a": 7.258, "b": 8.487, "c": 14.377}, "sites": [["Y", "8f", 0.25, 0.25, 0.25], ["Y", "8g", 0.2449, 0, 0], ["Rh", "8i", 0, 0, 0.1621], ["Cu", "8i", 0, 0, 0.335], ["Cu", "16m", 0, 0.2427, 0.4178]], "relaxed_in": "r²SCAN", "starting_structure": "a calculated one from the Alexandria database"}, "values": {"mean_charges_e": {"Y": 1.72, "Rh": -1.42, "Cu": -0.67}, "charges_of_unlike_sites_e": {"Cu1": -0.63, "Cu2": -0.69}, "mean_basin_volumes_Å3": {"Y": 15.4, "Rh": 24.9, "Cu": 18.3}}, "ground_state": {"method": "r²SCAN", "program": "our DFT code", "energy_above_hull_meV_per_atom": 68, "magnetic_order": "none"}, "run_times": {"this_property": ["Our DFT code, r²SCAN single point with Bader charges (12 atoms, 384 k-points): 67 s on 4 vCPUs (Intel Xeon)."]}}